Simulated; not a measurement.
{"formula": "Sn", "space_group": "I4_1/amd", "property": "dilute substitutional solute", "of": {"solute": "Ta"}, "method": {"name": "r²SCAN supercell, relaxed in a fixed cell and corrected for its strain", "program": "dft", "known_error": "In pure non-magnetic metals, plain r²SCAN missed 22 measured heats of solution by 0.13 eV on average and up to 0.5, 32 changes of volume by 0.6 Å³ and up to 3.8, with transition metals' the worst, and 18 bindings with a vacancy by 0.07 eV and up to 0.2, and all three heats at saturation were 0.3 to 0.7 eV too high."}, "notes": ["One atom of Ta took the place of one of Sn in a supercell of 48 atoms that repeats every 11.8 Å, and the atoms were relaxed in the fixed cell.", "No site between the atoms was calculated. Each relaxation kept its starting symmetry, so a lower form with less would have been missed. Zero-point motion and the entropy of vibrations are left out.", "The values leave out spin–orbit coupling.", "The remaining notes are on the crystal's structure and ground state.", "A real form can lie above another if it is made at high pressure or temperature. DFT can also misrank two forms, as r²SCAN puts rutile above anatase, and hcp Co above bcc.", "r²SCAN puts grey tin, the reference for Sn, about 0.1 eV per atom too far below white tin, the metal (against the real difference in Mehl et al., arXiv:2010.07168). So a metal's formation energy can be about 0.1 eV too high for each Sn atom, as our fit to measured intermetallics also finds, with a wide scatter. That changes its energy above the hull only where elemental Sn is a competing phase."], "caution": "The crystal's structure or ground state is in some doubt; see the notes after the results.", "values": {"replaces": "Sn", "heat_of_solution_from_its_element_eV": 2.06, "the_same_with_the_replaced_atom_put_in_its_reference_form_eV": 1.93, "heat_of_solution_at_saturation_eV": null, "change_of_volume_Å3_per_solute_atom": -5.7, "strongest_binding_with_a_neighbouring_vacancy_eV": -0.09}, "structure": {"origin_choice": 2, "cell": {"a": 5.881, "c": 3.19}, "sites": [["Sn", "4a", 0, 0.75, 0.125]], "relaxed_in": "r²SCAN", "starting_structure": "a measured one from the Crystallography Open Database"}, "ground_state": {"method": "r²SCAN", "program": "dft", "energy_above_hull_meV_per_atom": 126, "magnetic_order": "none"}, "notes_on_the_results": {"notes": ["Its heat of solution is 1.93 eV, counted from bcc Ta (space group Im-3m). At saturation the heat is 2.05 eV, with a chemical potential, counted from the element at 0 K, of −0.11 eV for Ta, in equilibrium with solid Ta₁₃Sn₃ from our own calculations. That heat depends on how stable solid Ta₁₃Sn₃ really is, for which only a predicted structure was used. The higher that is, the less dissolves. The heats in these notes put the replaced atom in its element's reference form, which by this method lies 126 meV per atom below the host. That lowers them by as much, or by more where a compound sets one. The heat at saturation isn't settled for this form of the host, and is only for information.", "Relaxing moves the nearest atoms: 6 Sn by 0.20 Å inwards on average. By the cell's stress and the host's bulk modulus, each atom of Ta would shrink the crystal by 5.7 Å³, or 21% of a mean atom's volume. The Ta has next to no moment.", "Its binding energy with a vacancy of Sn at 3.05 Å is −0.09 eV, so they repel. There the Ta moves 1.45 Å away from the empty site. With other neighbours it is −0.15 eV for Sn at 3.19 Å. Each is counted from the solute and the vacancy in cells of their own, with every cell corrected for its strain.", "The remaining notes are on the crystal's structure and ground state.", "Another structure of this formula, a measured one (COD 9008568) in space group Fd-3m, lies 126 meV per atom below the crystal."]}, "run_times": {"this_property": ["Choice of a supercell: 3 s on 16 vCPUs (Intel Xeon).", "r²SCAN single point, 3 runs (2 atoms, 3,000 k-points): 8 s each on 4 vCPUs (AMD EPYC), summing to 24 s.", "r²SCAN single point, 7 runs: from 84 s (47 atoms, 16 k-points, spin-polarised) to 2.7 min (47 atoms, 5×5×5 k-mesh) on 16 vCPUs (AMD EPYC), summing to 13 min.", "r²SCAN relaxation in a fixed cell, 8 runs (16 k-points): from 27 s (48 atoms, 4 steps) to 3.9 min (47 atoms, 22 steps) on 16 vCPUs (AMD EPYC), summing to 10 min.", "Together these used 6.2 vCPU-hours.", "Its runs, timed or not, include those on the perfect crystal, but not any shared ones behind its elements' energies and its competing phases."]}}